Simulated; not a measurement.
{"formula": "PbEu3I8", "space_group": "P3m1", "property": "band gap", "method": {"name": "HSE06, without phonons or spin–orbit coupling", "program": "our DFT code", "known_error": "In our tests on three rock-salt chalcogenides of divalent europium, HSE06's gap was 1 to 1.5 eV narrower than the measured one, and we have no test on its other compounds."}, "notes": ["With divalent europium this gap depends on the code: VASP's is usually about 0.3 eV narrower than our DFT code's.", "Spin–orbit coupling, which is left out, may narrow this gap.", "In our tests on 186 insulators with lead, it took 0.3 eV off the gap in the median, and up to 1.4.", "HSE06 with spin–orbit coupling isn't set up here for magnets.", "The remaining notes are on the crystal's structure and ground state.", "r²SCAN can make the volume of a compound of divalent Eu 5% too small.", "r²SCAN puts europium's filled 4f states too high, so the real gap may be much wider than r²SCAN's.", "r²SCAN+rVV10 can choose the wrong magnetic order, or give one to a crystal that really has none."], "caution": "The crystal's structure or ground state is in some doubt; see the notes after the results.", "structure": {"cell": {"a": 4.623, "c": 28.025}, "sites": [["Pb", "1a", 0, 0, 0], ["Eu", "1a", 0, 0, 0.2494], ["Eu", "1b", "1/3", "2/3", 0.5], ["Eu", "1b", "1/3", "2/3", 0.7502], ["I", "1a", 0, 0, 0.4348], ["I", "1a", 0, 0, 0.6849], ["I", "1b", "1/3", "2/3", 0.1842], ["I", "1b", "1/3", "2/3", 0.9341], ["I", "1c", "2/3", "1/3", 0.0658], ["I", "1c", "2/3", "1/3", 0.3146], ["I", "1c", "2/3", "1/3", 0.5652], ["I", "1c", "2/3", "1/3", 0.8154]], "relaxed_in": "r²SCAN+rVV10", "starting_structure": "a calculated one from the Open Quantum Materials Database"}, "values": {"band_gap_eV": 2.22, "gap_type": "direct", "valence_top_at": "A", "conduction_bottom_at": "A", "least_direct_gap_eV": 2.22, "band_gap_with_spin_orbit_eV": null}, "ground_state": {"method": "r²SCAN+rVV10", "program": "our DFT code", "energy_above_hull_meV_per_atom": 8, "band_gap_eV": 0.44, "band_gap_with_spin_orbit_eV": 0.0, "magnetic_order": "ferromagnetic", "kind_of_order_is_decided_in_this_method": false}, "notes_on_the_results": {"notes": ["Both edges belong to the majority spin.", "The remaining notes are on the crystal's structure and ground state.", "The magnetic order is undecided, since the lowest states are too close to rank with confidence."]}, "run_times": {"this_property": ["Our DFT code, HSE06 single point with band energies (12 atoms, 25 k-points, bands at 5 k-points, spin-polarised): 87 s on 16 vCPUs (AMD EPYC)."]}}